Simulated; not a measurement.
{"series": "Exchange of F in MF2 with H2O, in the gas", "what_changes": "the central atom, M", "about": "These values are gathered from the members' own records, and the series may have further members that aren't given here. A pair of members is compared in the methods that have both. The methods disagree on it if two put it in opposite orders, each by more than any stated margin, and it's otherwise too close to tell if one is within that margin. Signs are counted likewise. A percentage is null where the mean size is within the margin. Agreement between methods doesn't show that they're right.", "quantities": [{"quantity": "the reaction's enthalpy at 298 K, in kJ/mol", "methods_and_checks": ["Single points, in Gaussian bases, on PBE0-D3(BJ) structures, with shared vibrational and spin–orbit terms. CCSD(T) is in a triple-zeta basis, with MP2's correction to quadruple zeta. A member may never have been made. The check that follows covers only the members that are marked as within it. On 30 measured exchange enthalpies (nearly all the mean, per ligand, of replacing all of a centre's halides, methyls or hydrides with HF or water), ωB97M-V is off by a mean of 5 kJ/mol (11%), and passes the marks that were set beforehand."], "members": [{"member": "MgF2", "ωB97M-V": 56.6, "PBE0-D3(BJ)": 56.8, "r²SCAN-D4": 58.0, "ωB97M(2)": 56.8, "CCSD(T)": 55.2}, {"member": "ZnF2", "ωB97M-V": 25.1, "PBE0-D3(BJ)": 23.3, "r²SCAN-D4": 24.4, "ωB97M(2)": 22.5, "CCSD(T)": 19.6}, {"member": "SeF2", "ωB97M-V": -14.7, "PBE0-D3(BJ)": -19.3, "r²SCAN-D4": -17.2, "ωB97M(2)": -17.8, "CCSD(T)": -22.6}, {"member": "TeF2", "ωB97M-V": 6.3, "PBE0-D3(BJ)": 2.0, "r²SCAN-D4": 4.6, "ωB97M(2)": 2.8, "CCSD(T)": -1.5}], "agreement": {"margin": 4.0, "all methods": {"on_each_member's_sign": {"agree": 3, "disagree": 0, "too_close_to_tell": 1}, "on_each_pair's_order": {"agree": 6, "disagree": 0}}, "PBE0-D3(BJ) against ωB97M-V": {"on_each_member's_sign": {"agree": 3, "disagree": 0, "too_close_to_tell": 1}, "on_each_pair's_order": {"agree": 6, "disagree": 0}, "mean_difference": -2.63, "mean_absolute_difference_as_percent_of_the_mean_size": 10.6, "mean_absolute_difference_in_changes_between_members_as_percent_of_their_mean_size": 7.3}, "r²SCAN-D4 against ωB97M-V": {"on_each_member's_sign": {"agree": 4, "disagree": 0}, "on_each_pair's_order": {"agree": 6, "disagree": 0}, "mean_difference": -0.875, "mean_absolute_difference_as_percent_of_the_mean_size": 6.1, "mean_absolute_difference_in_changes_between_members_as_percent_of_their_mean_size": 5.5}, "ωB97M(2) against ωB97M-V": {"on_each_member's_sign": {"agree": 3, "disagree": 0, "too_close_to_tell": 1}, "on_each_pair's_order": {"agree": 6, "disagree": 0}, "mean_difference": -2.25, "mean_absolute_difference_as_percent_of_the_mean_size": 9.2, "mean_absolute_difference_in_changes_between_members_as_percent_of_their_mean_size": 5.0}, "CCSD(T) against ωB97M-V": {"on_each_member's_sign": {"agree": 3, "disagree": 0, "too_close_to_tell": 1}, "on_each_pair's_order": {"agree": 6, "disagree": 0}, "mean_difference": -5.65, "mean_absolute_difference_as_percent_of_the_mean_size": 22.0, "mean_absolute_difference_in_changes_between_members_as_percent_of_their_mean_size": 9.4}}}, {"quantity": "the saddle point's enthalpy over the separate reactants at 298 K, in kJ/mol", "methods_and_checks": ["Single points, in Gaussian bases, on PBE0-D3(BJ) structures, with shared vibrational and spin–orbit terms. CCSD(T) is in a triple-zeta basis, with MP2's correction to quadruple zeta. A member may never have been made. The check that follows covers only the members that are marked as within it. A check on 9 measured activation energies (of β-hydride elimination from alkyls of B, Al and Ga, and of the decay of SiH4, Si2H6 and GeH4) missed its marks, as only 5 gave a saddle in PBE0. With ωB97M-V added for such saddles, 9 of the same cases give one, and ωB97M-V is off by a mean of 10 kJ/mol (6.3%), and most on Si2H6, whose saddle lies under its products. Its changes between like molecules are 83% off, and too few are clear for a verdict. Any complex of the two reactants isn't calculated here. Where a Lewis acid meets a base such as NH3 or H2O, the barrier from their complex can be higher by 100 kJ/mol or more."], "members": [{"member": "ZnF2", "note": "The saddle lies below the separate reactants, which first bind to each other. In enthalpy the saddle lies below the separate products, so parting those takes more than this barrier.", "ωB97M-V": -13.5, "PBE0-D3(BJ)": -18.2, "r²SCAN-D4": -23.2, "ωB97M(2)": -12.0, "CCSD(T)": -21.4}, {"member": "SeF2", "ωB97M-V": 106.4, "PBE0-D3(BJ)": 95.9, "r²SCAN-D4": 82.1, "ωB97M(2)": 109.6, "CCSD(T)": 111.8}, {"member": "TeF2", "ωB97M-V": 17.7, "PBE0-D3(BJ)": 10.0, "r²SCAN-D4": 3.5, "ωB97M(2)": 20.9, "CCSD(T)": 22.6}], "agreement": {"margin": 4.0, "all methods": {"on_each_member's_sign": {"agree": 2, "disagree": 0, "too_close_to_tell": 1}, "on_each_pair's_order": {"agree": 3, "disagree": 0}}, "PBE0-D3(BJ) against ωB97M-V": {"on_each_member's_sign": {"agree": 3, "disagree": 0}, "on_each_pair's_order": {"agree": 3, "disagree": 0}, "mean_difference": -7.63, "mean_absolute_difference_as_percent_of_the_mean_size": 16.6, "mean_absolute_difference_in_changes_between_members_as_percent_of_their_mean_size": 4.8}, "r²SCAN-D4 against ωB97M-V": {"on_each_member's_sign": {"agree": 2, "disagree": 0, "too_close_to_tell": 1}, "on_each_pair's_order": {"agree": 3, "disagree": 0}, "mean_difference": -16.1, "mean_absolute_difference_as_percent_of_the_mean_size": 35.0, "mean_absolute_difference_in_changes_between_members_as_percent_of_their_mean_size": 12.2}, "ωB97M(2) against ωB97M-V": {"on_each_member's_sign": {"agree": 3, "disagree": 0}, "on_each_pair's_order": {"agree": 3, "disagree": 0}, "mean_difference": 2.63, "mean_absolute_difference_as_percent_of_the_mean_size": 5.7, "mean_absolute_difference_in_changes_between_members_as_percent_of_their_mean_size": 1.4}, "CCSD(T) against ωB97M-V": {"on_each_member's_sign": {"agree": 3, "disagree": 0}, "on_each_pair's_order": {"agree": 3, "disagree": 0}, "mean_difference": 0.8, "mean_absolute_difference_as_percent_of_the_mean_size": 13.2, "mean_absolute_difference_in_changes_between_members_as_percent_of_their_mean_size": 11.1}}}]}